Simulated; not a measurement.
{"formula": "BaPdPtGa5", "space_group": "Imm2", "property": "relaxed structure and formation energy", "method": {"name": "r²SCAN", "program": "dft", "known_error": "On alloys and other crystals with few anions or none in our tests, it missed measured formation enthalpies by 0.05 eV per atom and volumes by 1.5% on average. Its competing phases and elements may have used any of our builds. Put on one zero, their energies agreed within 0.13 meV per atom in nine of ten, but about one magnetic run in fifty ended in another state."}, "notes": ["A learned potential took the relaxation's first steps, and DFT finished it. No distortion of lower symmetry was looked for, except any that an order of spins or orbitals brings, so the crystal may be unstable against one.", "The values with spin–orbit coupling rest on a further run, with no atom moved. All the others leave it out.", "The hull is built from a list of measured and predicted phases of these elements, in the same method. Most of those were relaxed by a learned potential and then loosely by DFT, which in a few left the potential's cell as it was.", "In our tests the cohesive energies of 22 transition metals missed by 0.4 eV per atom on average, and a compound carries its elements' errors in proportion.", "The states at the Fermi level are averaged over about 0.1 eV.", "A label such as Ga1 counts that element's sites, in the structure's order.", "The formation energy is relative to bcc Ba, fcc Pd (ferromagnetic in r²SCAN, unlike the real metal; the moments lower that metal by about 10 meV per Pd atom), fcc Pt and α-Ga.", "Our list of phases has no other structure of this formula, so none was compared."], "structure": {"cell": {"a": 4.239, "b": 7.22, "c": 10.362}, "sites": [["Ba", "2a", 0, 0, 0], ["Pd", "2b", 0, 0.5, 0.2316], ["Pt", "2b", 0, 0.5, 0.7701], ["Ga", "2b", 0, 0.5, 0.0023], ["Ga", "4d", 0, 0.1909, 0.3441], ["Ga", "4d", 0, 0.1906, 0.6527]], "relaxed_in": "r²SCAN", "before_relaxation": {"source": "a calculated one from the Open Quantum Materials Database", "space_group": "Imm2", "cell": {"a": 4.284, "b": 7.325, "c": 10.455}, "sites": [["Ba", "2a", 0, 0, 0], ["Pd", "2b", 0, 0.5, 0.232], ["Pt", "2b", 0, 0.5, 0.7689], ["Ga", "2b", 0, 0.5, 0.0019], ["Ga", "4d", 0, 0.1907, 0.3439], ["Ga", "4d", 0, 0.1909, 0.6527]]}}, "values": {"formation_energy_eV_per_atom": -0.629, "energy_above_hull_meV_per_atom": 26, "cohesive_energy_eV_per_atom": 3.88, "band_gap_eV": 0.0, "states_at_fermi_level_per_eV_per_atom": 0.28, "unenhanced_sommerfeld_coefficient_mJ_per_K2_per_mol_of_atoms": 0.67, "density_g_per_cm3": 8.25, "volume_Å3_per_atom": 19.82, "magnetic_order": "none", "formation_energy_with_spin_orbit_eV_per_atom": -0.623, "band_gap_with_spin_orbit_eV": 0.0, "states_at_fermi_level_with_spin_orbit_per_eV_per_atom": 0.28, "dimensions_of_bonding": 3, "is_polar": true, "nearest_neighbours_Å": {"Pd–Ga": 2.38, "Pt–Ga": 2.41, "Ba–Ga": 3.46}, "neighbours": {"Ba": "14 Ga at 3.46 to 3.85 Å, 2 Pd at 3.50 Å and 2 Pt at 3.51 Å", "Pd": "7 Ga (1 at 2.38, 2 at 2.52 and 4 at 2.66 Å) and 2 Ba at 3.50 Å", "Pt": "7 Ga (1 at 2.41, 2 at 2.54 and 4 at 2.64 Å) and 2 Ba at 3.51 Å", "Ga1": "1 Pd at 2.38 Å, 1 Pt at 2.41 Å (Pd–Ga–Pt 180°), 8 Ga (4 at 2.97 and 4 at 3.01 Å) and 2 Ba at 3.61 Å [distorted cuboctahedron]", "Ga2": "1 Pd at 2.52 Å, 2 Pt at 2.64 Å, 6 Ga at 2.76 to 3.20 Å and 3 Ba (2 at 3.48 and 1 at 3.82 Å)", "Ga3": "1 Pt at 2.54 Å, 2 Pd at 2.66 Å, 6 Ga at 2.75 to 3.20 Å and 3 Ba (2 at 3.46 and 1 at 3.85 Å)"}, "lowest_mixture_of_other_formulas": [{"formula": "BaPt2Ga4", "space_group": "Pnma", "share_of_atoms": 0.438, "formation_energy_eV_per_atom": -0.76, "structure_is_by_analogy": true}, {"formula": "BaGa4", "space_group": "I4/mmm", "share_of_atoms": 0.312, "formation_energy_eV_per_atom": -0.509, "structure_is_from": "the Materials Project"}, {"formula": "PdGa", "space_group": "P2_13", "share_of_atoms": 0.25, "formation_energy_eV_per_atom": -0.656, "structure_is_from": "the Materials Project"}], "energy_above_that_mixture_meV_per_atom": 26}, "notes_on_the_results": {"notes": ["No moments survive from a start with parallel spins."]}, "run_times": {"relaxation_and_ground_state": ["The learned potential PET-MAD, first guess at the structure, which DFT may not use (8 atoms): 14 s on 4 vCPUs (AMD EPYC).", "r²SCAN single point, 4 runs (8 atoms): from 15 s (288 k-points, light settings) to 29 s (576 k-points) on 4 vCPUs (AMD EPYC), summing to 81 s.", "r²SCAN relaxation (8 atoms, 288 k-points, 5 steps): 10 s on 16 vCPUs (AMD EPYC).", "r²SCAN single point with band energies (8 atoms, 288 k-points, bands at 244 k-points): 18 s on 16 vCPUs (AMD EPYC).", "r²SCAN single point with density of states (8 atoms, 135 k-points, 1,080-point k-mesh for the density of states): 14 s on 16 vCPUs (AMD EPYC).", "r²SCAN+SOC single point with density of states (8 atoms, 135 k-points, 1,080-point k-mesh for the density of states): 43 s on 16 vCPUs (AMD EPYC).", "Together these used 29 vCPU-minutes."]}}